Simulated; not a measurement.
{"formula": "K2Cu2Cl5", "space_group": "Ima2", "property": "magnetic ground state among collinear orders", "method": {"name": "r²SCAN+U+rVV10 (U = 3 eV on Cu)", "program": "dft", "known_error": "It can choose the wrong order, or give one to a crystal that really has none, and on three antiferromagnets of divalent Cu in our tests, r²SCAN with a U made the strongest coupling 1.3 to 1.9 times the measured one. Its competing phases and elements may have used any of our builds. Put on one zero, their energies agreed within 0.13 meV per atom in nine of ten, but about one magnetic run in fifty ended in another state."}, "notes": ["The moments are spins alone, and a site's is that within a sphere whose radius is about 0.4 of its atom's shortest bond.", "A label such as Cu1 counts that element's sites, in the structure's order."], "caution": "Some of these results are doubtful; see the notes after them.", "values": {"magnetic_order": "ferromagnetic", "kind_of_order_is_decided_in_this_method": false, "net_moment_μB_per_formula_unit": 0.65, "magnetisation_T": 0.035, "site_moments_μB": {"Cu1": 0.05, "Cu2": 0.38, "Cl1": 0.07, "Cl3": 0.04}, "spin_polarisation_at_fermi_level_percent": -80, "list_of_orders": [{"order": "parallel spins", "energy_meV_per_magnetic_atom": 0}, {"order": "spins opposed in none of the Cu2–Cu2 pairs at 3.96 Å, none at 5.48 Å, none at 6.58 Å and all at 10.23 Å", "energy_meV_per_magnetic_atom": 0.1}, {"order": "spins opposed in none of the Cu2–Cu2 pairs at 3.96 Å, all at 5.48 Å, half at 6.58 Å and half at 10.23 Å", "energy_meV_per_magnetic_atom": 0.8}, {"order": "spins opposed in half of the Cu2–Cu2 pairs at 3.96 Å, half at 5.48 Å, all at 6.58 Å and none at 10.23 Å", "energy_meV_per_magnetic_atom": 10.9}, {"order": "spins opposed in all of the Cu2–Cu2 pairs at 3.96 Å, all at 5.48 Å, none at 6.58 Å and none at 10.23 Å", "energy_meV_per_magnetic_atom": 37}]}, "structure": {"cell": {"a": 20.353, "b": 6.573, "c": 6.585}, "sites": [["K", "8c", 0.1087, 0.005, 0], ["Cu", "4a", 0, 0, 0.4974], ["Cu", "4b", 0.25, 0.5829, 0.0436], ["Cl", "4b", 0.25, 0.5921, 0.4028], ["Cl", "8c", 0.001, 0.7494, 0.2479], ["Cl", "8c", 0.1451, 0.011, 0.4864]], "relaxed_in": "r²SCAN+U+rVV10 (U = 3 eV on Cu)", "starting_structure": "a calculated one from the Alexandria database"}, "ground_state": {"method": "r²SCAN+U+rVV10", "program": "dft", "energy_above_hull_meV_per_atom": 17}, "notes_on_the_results": {"notes": ["By their coarse meshes of k-points, the list's energies can be several meV off.", "The polarisation is averaged over about 0.1 eV, and is negative since it favours the minority spin.", "The magnetic order is undecided, since the lowest states are too close to rank with confidence. One of them has a net moment of 0.1 μB per formula unit, and the values are for another.", "This is the lowest state found from 12 collinear starts. The list's distances and energies, per magnetic atom, are from rougher runs with fewer k-points, on the structure relaxed from parallel spins. With the full k-points, and relaxed only where that promised a gain, the best other state lies 0.3 meV per magnetic atom higher. The list leaves out further states, from +13.2 up. The atoms that count as magnetic here are half of the Cu.", "The electrons with a U may settle in several states, and this is the lowest that a search found in this cell.", "The crystal comes out as a metal with its U, which suits insulators: a U favours moments, and an order of charges or orbitals that would open a gap can be missed."]}}